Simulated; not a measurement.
{"formula": "Ba2Pd6GaAl", "space_group": "R-3m", "property": "electric field gradients and quadrupole couplings", "method": {"name": "r²SCAN", "program": "dft", "known_error": "These runs use's own PAW data, which differ from the ground state's."}, "notes": ["The gradients are for atoms at rest. Vzz is the tensor's principal value of largest size. A coupling is the size of eQVzz/h, for the isotope's tabulated quadrupole moment Q (Stone, IAEA, INDC(NDS)-0833, 2021)."], "caution": "Some of these results are doubtful; see the notes after them.", "values": {"sites": {"Ba": {"Vzz_1e21_V_per_m2": -3.08, "asymmetry": 0.0, "isotope": "137Ba", "quadrupole_coupling_size_MHz": 17.6, "highest_NQR_line_MHz": 8.8}, "Pd": {"Vzz_1e21_V_per_m2": null}, "Ga": {"Vzz_1e21_V_per_m2": -13.2, "asymmetry": 0.0, "isotope": "69Ga", "quadrupole_coupling_size_MHz": 54.6, "highest_NQR_line_MHz": 27.3}, "Al": {"Vzz_1e21_V_per_m2": 4.61, "asymmetry": 0.0, "Vzz_axis": "along c", "isotope": "27Al", "quadrupole_coupling_size_MHz": 16.4, "highest_NQR_line_MHz": 4.91}}}, "structure": {"cell": {"a": 6.713, "c": 16.825}, "sites": [["Ba", "6c", 0, 0, 0.2867], ["Pd", "18h", 0.1354, 0.8646, 0.1187], ["Ga", "3a", 0, 0, 0], ["Al", "3b", 0, 0, 0.5]], "relaxed_in": "r²SCAN", "starting_structure": "a calculated one from the Alexandria database"}, "ground_state": {"method": "r²SCAN", "program": "dft", "energy_above_hull_meV_per_atom": 84, "magnetic_order": "none"}, "notes_on_the_results": {"notes": ["In 10²¹ V/m², Vzz comes out as +9.27 (asymmetry 0.53) at Pd. That isn't given as a value, since it's what is left of large parts that cancel, on which our codes have disagreed.", "By Löwdin's projections in the DFT code, Al's p orbital along the axis of Vzz holds 0.54 electrons, and the two across it 0.80 each on average. These counts move charge from anions to cations, so they compare only between sites with like neighbours, and to about 0.03 electron. In our tests such counts followed large changes of a gradient, but not always those of about 10%.", "At Ba and Ga, a coarser mesh of k-points may change the gradient by up to a quarter, or by 0.04 × 10²¹ V/m² where it is small.", "The remaining notes are on the crystal's structure and ground state.", "The crystal's relaxation began in space group R-3 with 10 atoms in the primitive cell, and ended within 0.03 Å of the higher symmetry of space group R-3m.", "The ground state's bands, in r²SCAN, touch or overlap only slightly, and that functional can close a real gap."]}, "run_times": {"this_property": ["r²SCAN single point with electric field gradients (10 atoms, 12×12×12 k-mesh): 27 s on 16 vCPUs (Intel Xeon).", "r²SCAN single point with electric field gradients on a coarser k-mesh as a check (10 atoms, 10×10×10 k-mesh): 2.3 min on 4 vCPUs (Intel Xeon).", "r²SCAN single point (10 atoms, 432 k-points): 10 s on 16 vCPUs (AMD EPYC).", "Together these used 19 vCPU-minutes."]}}